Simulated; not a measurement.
{"formula": "Ba2Y3Si2O8F5", "space_group": "Pba2", "property": "surface energy and band edges", "of": {"face": "(1 1 0)", "terminations": ["Ba, with F at 0.26 Å beneath it as cut", "O, with Y at 0.10 Å beneath it as cut"]}, "method": {"name": "r²SCAN on a slab", "program": "dft"}, "notes": ["The cut breaks 7.6 Ba–O (2.67 to 3.04 Å), 7.6 Y–F (2.29 to 2.32 Å), 2.5 Ba–F (2.95 to 2.99 Å) and 2.5 Y–O (2.22 Å) bonds per nm², for the two new faces together.", "The slab's two sides differ, so its energy and stress are their means, and any pair of numbers is in the order of the terminations.", "The slab is bare and stoichiometric. A learned potential (PET-OMat) chose its cut.", "The remaining notes are on the crystal's structure and ground state.", "The gap in r²SCAN is typically 20 to 30% too narrow, by our tests."], "caution": "Some of these results are doubtful; see the notes after them.", "structure": {"cell": {"a": 8.874, "b": 12.647, "c": 5.095}, "sites": [["Ba", "4c", 0.1414, 0.2945, 0], ["Y", "2a", 0, 0, 0.0042], ["Y", "4c", 0.1781, 0.5609, 0.444], ["Si", "4c", 0.0766, 0.8429, 0.4386], ["O", "4c", 0.0825, 0.8581, 0.7536], ["O", "4c", 0.0885, 0.1264, 0.3176], ["O", "4c", 0.1222, 0.7259, 0.3339], ["O", "4c", 0.1873, 0.9259, 0.2804], ["F", "2b", 0, 0.5, 0.1551], ["F", "4c", 0.0622, 0.4102, 0.6093], ["F", "4c", 0.2273, 0.0779, 0.8436]], "relaxed_in": "r²SCAN", "starting_structure": "a measured one from the Crystallography Open Database", "slab": {"atoms": 120, "thickness_A": 21.8, "surface_cell": {"a": 5.09, "b": 15.45, "gamma": 90.0}}}, "values": {"mean_surface_energy_J_per_m2": null, "ionisation_energy_eV": null, "electron_affinity_eV": null}, "ground_state": {"method": "r²SCAN", "program": "dft", "energy_above_hull_meV_per_atom": 3, "magnetic_order": "none"}, "notes_on_the_results": {"notes": ["As cut, the slab has an electric field inside, from a polar cut or from charge that passes between its sides, and it wasn't relaxed. Another termination of this face needn't have one. Such a field tilts a slab's levels, and makes its energy depend on its thickness. So its figures are unreliable, and none is given as a value."], "on_the_method": {"known_error": "None applies, since it gives no value."}}, "run_times": {"this_property": ["The learned potential PET-OMat, first guess at the structure, which DFT may not use (40 atoms): 8 s on 4 vCPUs (AMD EPYC).", "The learned potential PET-OMat, screening and relaxations of candidate slabs, 5 runs: from 11 s (at most 128 atoms) to 18 min (at most 128 atoms, 12 faces) on 16 vCPUs (AMD EPYC), summing to 31 min.", "r²SCAN relaxation in a fixed cell, 4 runs (8 k-points, cell with vacuum): from 40 s (40 atoms, 9 steps) to 1.9 min (120 atoms, 8 steps) on 16 vCPUs (AMD EPYC), summing to 4.9 min.", "r²SCAN single point, 11 runs: from 17 s (80 atoms, 3 k-points, cell with vacuum) to 9.6 min (120 atoms, 44 k-points, cell with vacuum) on 16 vCPUs (AMD EPYC), summing to 29 min.", "r²SCAN single point, 3 runs (40 atoms): from 34 s (24 k-points) to 46 s (32 k-points) on 4 vCPUs (AMD EPYC), summing to 2.0 min.", "r²SCAN single point (240 atoms, 21 k-points, cell with vacuum): 9.0 min on 32 vCPUs (AMD EPYC).", "r²SCAN single point with band energies, 2 runs (cell with vacuum): 1.9 min (80 atoms, 12 k-points, bands at 29 k-points) and 3.3 min (120 atoms, 8 k-points, bands at 22 k-points) on 16 vCPUs (AMD EPYC).", "r²SCAN single point with band energies, 2 runs (40 atoms, bands at 1 k-point): 35 s (16 k-points) and 38 s (18 k-points) on 4 vCPUs (AMD EPYC).", "HSE06 single point with band energies (40 atoms, 18 k-points, bands at 3 k-points): 61 s on 32 vCPUs (AMD EPYC).", "HSE06 single point (80 atoms, 3 k-points, cell with vacuum): 85 s on 16 vCPUs (AMD EPYC).", "Together these used 25 vCPU-hours.", "These runs were for 4 cuts of its faces together."]}}